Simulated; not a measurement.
{"formula": "Zr3Al", "space_group": "Pm-3m", "property": "relaxed structure and ground state", "method": {"name": "r²SCAN+D3", "program": "dft", "in_general": "The crystal is relaxed with density functional theory in a plane-wave PAW code, using r²SCAN+D3, with spin. That is r²SCAN, a meta-GGA functional, with the D3(BJ) correction for dispersion forces. DFT starts from a learned potential's guess (PET-MAD or PET-OMat) where that lies near the starting structure, and from the starting structure too where the guess goes far. A few collinear magnetic orders are tried wherever a moment survives, and the relaxation keeps the starting symmetry unless such an order lowers it. All this is at 0 K, for perfectly ordered crystals, without zero-point energy, spin–orbit coupling or a Hubbard U. D3 adds an attraction between pairs of atoms, whose strength goes by their elements and their numbers of neighbours. It is used with Becke–Johnson damping and without its three-body term. D4 has one, but its pair terms differ too, since they depend on charges and have other fitted numbers. In the binding between layers, chains or molecules, that difference outweighed the triples in about half of 38 crystals that we compared. For some elements the pairs' strength can change abruptly with the number of neighbours, which put steps of up to 75 meV per atom in the energies of their measured crystals as we scaled the cells. Such steps turned up with Cr, Mn, Fe, Co, Ni, Ge, Mo, Tc, Ru, Pd, In, Sn, W, Re, Tl and Pb, though seldom with some of them."}, "structure": {"cell": {"a": 4.351}, "sites": [["Zr", "3c", 0, 0.5, 0.5], ["Al", "1a", 0, 0, 0]], "relaxed_in": "r²SCAN+D3", "starting_structure": "a calculated one from the Materials Project", "before_relaxation": {"space_group": "Pm-3m", "cell": {"a": 4.377}, "sites": [["Zr", "3c", 0, 0.5, 0.5], ["Al", "1a", 0, 0, 0]]}}, "values": {"volume_Å3_per_atom": 20.59, "density_g_per_cm3": 6.06, "formation_energy_eV_per_atom": -0.314, "band_gap_eV": 0.0, "magnetic_order": "none"}, "notes_on_the_results": {"notes": ["Relaxed Zr₃Al: space group Pm-3m, 4 atoms in the primitive cell, 20.59 Å³ per atom, 6.06 g/cm³", "Neighbours: Zr has 8 Zr at 3.08 Å and 4 Al at 3.08 Å [cuboctahedron]. Al has 12 Zr at 3.08 Å [cuboctahedron].", "Formation energy: −0.314 eV per atom, from ω-Zr (space group P6/mmm; r²SCAN+D3 puts this form 16 meV per atom lower than hcp Zr) and fcc Al (space group Fm-3m).", "Magnetism: no moments. No lower state came from starting with parallel or opposed spins.", "Band gap (r²SCAN+D3): none, so it is a metal. The density of states at the Fermi level, averaged over about 0.1 eV, is 0.66 per eV per atom."]}, "run_times": {"this_calculation": ["r²SCAN+D3 single point, 10 runs: from 3 s (4 atoms, 500 k-points, spin-polarised, light settings) to 6 s (8 atoms, 216 k-points, spin-polarised, light settings) on 4 vCPUs (AMD EPYC), summing to 45 s.", "r²SCAN+D3 relaxation, 2 runs (4 atoms): 10 s (500 k-points, 5 steps) and 12 s (2,916 k-points, 4 steps) on 4 vCPUs (AMD EPYC).", "r²SCAN+D3 single point with band energies (4 atoms, 9×9×9 k-mesh, bands at 118 k-points): 4 s on 4 vCPUs (AMD EPYC).", "s-dftd3, D3 dispersion energies at several volumes (4 atoms): 1 s on 4 vCPUs (AMD EPYC).", "Together these used 4.8 vCPU-minutes."]}}